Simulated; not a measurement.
{"material": "amorphous SiO₂/largely crystalline HfO₂ with an oxide layer of 75% La and 25% Dy", "family": "dipole layers between amorphous silica and largely crystalline hafnia", "design": {"dopant": "La", "codopant": "Dy", "share": 25}, "added_cations_1e14_per_cm2": {"Dy": 1.81, "La": 5.44}, "method": "Learned potentials made this structure. NEP89 quenched the two films, and PET-MAD relaxed them, and then, with every mass set to 25 u, melted the middle of the stack at 5000 K, held it at 3200 K for 4.5 ps, cooled it to 1400 K in 9 ps and then to 100 K, and relaxed it. r²SCAN in our DFT code at 500 eV (PAW, Γ point, dipole correction) then relaxed it for up to 12 steps, towards 0.12 eV/Å. Atoms tagged 0 stayed where the potentials put them, and those tagged 2 moved as one body. The undoped stacks' and crystalline oxides' values were calculated beforehand in our DFT code, with the same PAW files. A threshold shift is the vacuum step of a blank, which is the same stack with a layer of HfO₂, less this stack's. The learned potential is poor for open 4f shells, so it melted Y in place of Dy, and only the DFT relaxation tells the two apart. There Dy is trivalent, with its 4f electrons held in the core, so their levels are left out of the gap.", "check_against_measurements": "This method missed its check: for six elements, differences between mean shifts were 0.32 V off, where 0.25 was allowed and predicting no change gives 0.44. That supports a large change's direction, and not its size. The other quantities are unchecked. Measured with Dy alone, in other stacks: about −0.25 V from a 1 nm cap, of which an unknown share reached the interface (Van Elshocht et al., Journal of Vacuum Science and Technology B 27, 209, 2009).", "limits": "There is no silicon channel, gate metal or fixed charge, and the layer was put at the interface by hand. The potentials have no explicit long-range electrostatics. PET-MAD's energies favour large dipoles more than r²SCAN's do, so it probably exaggerates differences between layers. The slab's free faces can set its gap. The melt's height is fixed by an assumed volume for each oxide, which the added thickness mostly repeats.", "note": "This is one small glass. Its step scatters from glass to glass by 0.6 to 1.2 V, depending on the layer, so only the mean of many is a prediction. A state's shares are as our DFT code divides it among the atoms, and another division would give other shares.", "caution": "Some of these results are doubtful; see the notes after them.", "zero_of_the_shifts": "The blank only adds HfO₂ to HfO₂, which should shift nothing, yet its vacuum step lies 0.26 ± 0.05 V from that of the stack with no layer, for an unknown cause. So the zero of these shifts is unsure by about that much, and those from the blank were mostly more negative than the measured ones.", "threshold_shift_of_all_cells_V": {"mean": -0.62, "standard_error": 0.06, "cells": 127, "mean_from_the_stack_with_no_layer": -0.359}, "r2SCAN": {"vacuum_step_hafnia_less_silica_eV": 0.268, "slab_gap_eV": 4.194, "highest_filled_state_shares": {"Si": 0.0, "O": 0.95, "Hf": 0.05, "La": 0.0, "Dy": 0.0}, "lowest_empty_state_shares": {"Si": 0.03, "O": 0.48, "Hf": 0.33, "La": 0.14, "Dy": 0.02}, "threshold_shift_V": -0.664, "largest_force_left_eV_per_angstrom": 0.104, "dopants": {"Dy": {"effective_coordination_number": 5.73, "oxygen_bond_angstrom": 2.291, "share_of_its_oxygens_on_Si": 0.77, "share_of_its_oxygens_on_Hf": 0.31}, "La": {"effective_coordination_number": 5.72, "oxygen_bond_angstrom": 2.459, "share_of_its_oxygens_on_Si": 0.66, "share_of_its_oxygens_on_Hf": 0.47}}, "Si_O_Si_bridges": 39, "oxygens_on_one_Si": 19, "O_O_bonds": 0}, "structure_from_the_learned_potentials": {"cell_angstrom": [10.5, 10.5, 30.0], "elements": "Si O O Si Si Si Si O O Si Si O Si O O O O O O Si O O Si O O O O Si O Si O Si O O O O O O Si O O O Si O Si O Si Si O Si O Si Si O O Si O O O O O O O Si O Si O O O O O O O O O O Hf O O O O O O Hf Hf O Hf Hf Hf Hf O Hf O O Hf Hf Hf O O O O O O Hf Hf O O O O O O O Hf O O Hf O O O O O Hf O Hf O O O O O O O Hf O Hf O Hf Hf O O O Hf O Hf Hf O O La O O O O La O La Dy O O La La O La O O Dy", "tags": "11100111110010101000110110011010100010101011100001110010100110110111010111121121121111111211121121112122112111212211122121112212122112112111221111111111111111111111", "positions_angstrom": [[3.2, 10.422, 14.39], [3.048, 5.596, 9.852], [3.837, 7.667, 11.207], [3.596, 3.694, 6.458], [5.059, 10.08, 8.277], [8.435, 4.942, 15.169], [2.255, 4.837, 13.823], [3.573, 3.15, 10.57], [6.039, 1.733, 13.375], [3.916, 9.28, 11.176], [6.963, 6.134, 8.045], [6.933, 4.547, 8.335], [10.028, 0.349, 11.152], [4.485, 0.013, 5.067], [6.767, 4.074, 19.015], [4.47, 0.942, 7.581], [0.743, 1.379, 11.718], [0.477, 1.61, 7.724], [4.698, 9.013, 7.13], [1.615, 8.083, 6.916], [1.776, 6.17, 14.618], [10.313, 5.92, 9.149], [4.222, 6.594, 6.41], [5.799, 2.092, 16.086], [8.668, 4.118, 10.235], [10.227, 4.294, 7.067], [6.672, 10.283, 8.444], [6.85, 6.27, 13.333], [3.474, 4.0, 14.559], [5.058, 1.201, 6.064], [7.204, 5.382, 16.1], [3.952, 9.093, 5.666], [10.033, 0.006, 9.584], [4.401, 7.62, 5.13], [2.312, 8.982, 5.707], [0.42, 6.954, 6.844], [2.572, 0.136, 15.923], [8.428, 6.353, 7.342], [3.023, 4.028, 9.346], [5.656, 6.439, 7.153], [0.14, 9.702, 12.177], [4.059, 3.789, 8.005], [1.671, 0.07, 12.404], [2.51, 10.083, 11.107], [7.453, 3.367, 9.356], [4.502, 2.638, 5.613], [7.608, 0.792, 7.545], [0.862, 3.185, 7.541], [8.03, 2.126, 8.416], [7.403, 7.461, 10.798], [1.313, 7.183, 11.437], [9.648, 5.441, 10.516], [9.959, 5.845, 7.583], [2.048, 3.235, 6.441], [7.447, 8.994, 11.149], [10.395, 0.1, 7.978], [6.9, 7.121, 9.308], [1.39, 3.783, 8.968], [3.802, 5.15, 5.809], [4.649, 9.762, 9.774], [7.531, 7.53, 14.037], [8.996, 0.065, 7.116], [8.9, 6.807, 11.066], [2.701, 6.482, 11.178], [0.916, 9.347, 7.717], [5.986, 1.052, 14.847], [6.48, 2.726, 10.487], [6.517, 6.459, 11.752], [6.688, 1.162, 6.229], [10.491, 4.953, 11.774], [2.917, 7.122, 7.325], [8.0, 5.03, 13.531], [3.985, 0.068, 20.908], [8.007, 2.237, 17.711], [9.634, 9.822, 20.132], [6.744, 0.236, 24.933], [8.83, 1.458, 16.002], [5.242, 7.892, 16.336], [8.674, 6.012, 23.293], [10.046, 8.844, 15.092], [10.393, 7.912, 17.538], [9.938, 3.972, 22.552], [8.859, 3.35, 15.218], [3.908, 9.141, 17.112], [0.673, 9.569, 16.44], [1.398, 3.679, 20.255], [2.791, 0.809, 19.311], [5.802, 2.411, 18.14], [0.232, 2.385, 21.554], [5.272, 5.812, 23.802], [9.121, 7.601, 21.194], [5.568, 2.163, 21.886], [7.65, 7.081, 18.425], [3.585, 9.404, 23.761], [5.725, 9.845, 19.97], [10.325, 5.92, 21.96], [7.611, 7.59, 22.587], [9.963, 5.361, 17.995], [4.402, 3.845, 17.745], [0.826, 6.999, 20.197], [6.656, 4.814, 24.777], [2.276, 9.479, 18.6], [0.376, 7.513, 23.057], [5.504, 9.855, 23.742], [2.659, 7.428, 19.611], [6.518, 8.348, 20.957], [7.418, 2.679, 22.843], [6.291, 6.007, 22.073], [9.403, 2.362, 19.942], [2.516, 6.184, 17.931], [1.996, 2.475, 22.678], [3.433, 7.763, 21.374], [2.748, 0.547, 22.505], [6.07, 7.883, 23.913], [4.598, 0.472, 18.203], [9.474, 7.079, 19.176], [3.522, 5.41, 20.054], [6.39, 0.268, 22.125], [4.63, 4.099, 22.779], [7.124, 9.833, 18.463], [3.518, 6.544, 24.305], [2.941, 4.117, 21.688], [8.99, 5.304, 20.354], [8.548, 0.562, 19.123], [8.553, 9.27, 23.204], [9.897, 0.804, 22.648], [7.423, 0.283, 15.172], [8.909, 2.399, 24.882], [9.596, 0.143, 17.419], [1.845, 5.638, 22.27], [4.465, 1.29, 23.329], [8.756, 3.991, 18.914], [0.164, 1.187, 15.337], [8.186, 0.928, 23.763], [2.659, 1.175, 13.463], [10.162, 9.301, 22.02], [8.311, 4.055, 23.978], [2.215, 2.149, 17.967], [1.461, 0.848, 20.786], [6.515, 1.417, 19.91], [2.468, 7.671, 23.06], [1.463, 9.602, 22.809], [2.546, 4.15, 18.56], [0.921, 6.262, 16.546], [8.681, 1.066, 11.648], [5.488, 5.583, 13.84], [7.711, 8.164, 16.311], [2.229, 8.17, 16.345], [9.693, 5.957, 15.322], [4.76, 10.401, 14.932], [4.08, 2.671, 20.434], [5.913, 6.233, 19.879], [2.232, 9.372, 13.589], [10.375, 7.463, 13.16], [1.96, 2.46, 15.625], [1.104, 3.693, 13.855], [4.564, 8.297, 18.92], [9.693, 3.097, 12.715], [4.893, 3.659, 12.267], [1.534, 4.3, 16.729], [4.799, 5.553, 16.002], [4.85, 9.932, 12.29], [2.941, 5.336, 12.407], [6.545, 0.431, 11.342]]}, "structure_after_r2SCAN": {"cell_angstrom": [10.5, 10.5, 30.0], "elements": "Si O O Si Si Si Si O O Si Si O Si O O O O O O Si O O Si O O O O Si O Si O Si O O O O O O Si O O O Si O Si O Si Si O Si O Si Si O O Si O O O O O O O Si O Si O O O O O O O O O O Hf O O O O O O Hf Hf O Hf Hf Hf Hf O Hf O O Hf Hf Hf O O O O O O Hf Hf O O O O O O O Hf O O Hf O O O O O Hf O Hf O O O O O O O Hf O Hf O Hf Hf O O O Hf O Hf Hf O O La O O O O La O La Dy O O La La O La O O Dy", "tags": "11100111110010101000110110011010100010101011100001110010100110110111010111121121121111111211121121112122112111212211122121112212122112112111221111111111111111111111", "positions_angstrom": [[3.148, 10.283, 14.267], [3.079, 5.563, 9.806], [3.804, 7.623, 11.159], [3.596, 3.694, 6.458], [5.059, 10.08, 8.277], [8.304, 4.794, 15.054], [2.166, 4.725, 13.717], [3.537, 3.08, 10.536], [5.959, 1.624, 13.282], [3.855, 9.232, 11.131], [6.963, 6.134, 8.045], [6.933, 4.547, 8.335], [9.953, 0.3, 11.124], [4.485, 0.013, 5.067], [6.646, 3.917, 18.881], [4.47, 0.942, 7.581], [0.683, 1.315, 11.652], [0.477, 1.61, 7.724], [4.698, 9.013, 7.13], [1.615, 8.083, 6.916], [1.648, 6.045, 14.5], [10.308, 5.902, 9.147], [4.222, 6.594, 6.41], [5.666, 1.949, 15.969], [8.666, 4.094, 10.216], [10.227, 4.294, 7.067], [6.672, 10.283, 8.444], [6.752, 6.19, 13.248], [3.399, 3.911, 14.453], [5.058, 1.201, 6.064], [7.083, 5.206, 16.003], [3.952, 9.093, 5.666], [9.977, -0.02, 9.554], [4.401, 7.62, 5.13], [2.312, 8.982, 5.707], [0.42, 6.954, 6.844], [2.501, -0.015, 15.791], [8.428, 6.353, 7.342], [3.022, 3.997, 9.334], [5.656, 6.439, 7.153], [0.077, 9.638, 12.11], [4.059, 3.789, 8.005], [1.611, -0.007, 12.312], [2.452, 10.029, 10.999], [7.438, 3.358, 9.351], [4.502, 2.638, 5.613], [7.608, 0.792, 7.545], [0.862, 3.185, 7.541], [8.03, 2.126, 8.416], [7.352, 7.452, 10.773], [1.276, 7.137, 11.324], [9.618, 5.436, 10.506], [9.959, 5.845, 7.583], [2.048, 3.235, 6.441], [7.389, 8.978, 11.153], [10.395, 0.1, 7.978], [6.876, 7.161, 9.267], [1.39, 3.783, 8.968], [3.802, 5.15, 5.809], [4.648, 9.749, 9.766], [7.467, 7.418, 13.96], [8.996, 0.065, 7.116], [8.846, 6.798, 11.014], [2.67, 6.437, 11.121], [0.916, 9.347, 7.717], [5.905, 0.918, 14.744], [6.459, 2.709, 10.465], [6.454, 6.417, 11.666], [6.688, 1.162, 6.229], [10.414, 4.974, 11.801], [2.917, 7.122, 7.325], [7.837, 4.896, 13.425], [3.847, -0.113, 20.766], [7.897, 2.08, 17.567], [9.468, 9.646, 19.992], [6.605, 0.05, 24.79], [8.759, 1.314, 15.88], [5.17, 7.761, 16.246], [8.535, 5.827, 23.15], [10.017, 8.71, 15.014], [10.28, 7.758, 17.424], [9.799, 3.786, 22.409], [8.738, 3.203, 15.071], [3.819, 9.013, 16.982], [0.617, 9.439, 16.383], [1.265, 3.495, 20.117], [2.658, 0.665, 19.184], [5.678, 2.255, 18.018], [0.089, 2.199, 21.422], [5.133, 5.627, 23.66], [8.973, 7.414, 21.059], [5.43, 1.989, 21.754], [7.543, 6.944, 18.307], [3.446, 9.218, 23.618], [5.593, 9.682, 19.852], [10.184, 5.737, 21.838], [7.472, 7.405, 22.444], [9.854, 5.197, 17.86], [4.264, 3.679, 17.616], [0.703, 6.898, 20.088], [6.518, 4.628, 24.634], [2.125, 9.358, 18.438], [0.238, 7.328, 22.914], [5.365, 9.669, 23.6], [2.536, 7.26, 19.478], [6.378, 8.171, 20.815], [7.279, 2.493, 22.7], [6.16, 5.816, 21.921], [9.263, 2.196, 19.81], [2.382, 6.014, 17.809], [1.857, 2.29, 22.535], [3.318, 7.564, 21.242], [2.61, 0.362, 22.362], [5.931, 7.697, 23.77], [4.467, 0.338, 18.083], [9.365, 6.91, 19.053], [3.383, 5.238, 19.915], [6.251, 0.082, 21.983], [4.491, 3.914, 22.637], [6.973, 9.698, 18.317], [3.379, 6.358, 24.162], [2.801, 3.933, 21.559], [8.886, 5.128, 20.21], [8.419, 0.408, 18.984], [8.414, 9.084, 23.061], [9.758, 0.618, 22.505], [7.343, 0.159, 15.047], [8.77, 2.214, 24.739], [9.467, -0.029, 17.29], [1.706, 5.453, 22.128], [4.326, 1.104, 23.186], [8.633, 3.826, 18.774], [0.102, 1.074, 15.256], [8.047, 0.742, 23.621], [2.597, 1.062, 13.378], [10.026, 9.113, 21.88], [8.172, 3.869, 23.835], [2.066, 1.989, 17.829], [1.321, 0.666, 20.648], [6.393, 1.26, 19.785], [2.329, 7.486, 22.918], [1.324, 9.417, 22.666], [2.404, 3.988, 18.425], [0.786, 6.104, 16.426], [8.611, 1.017, 11.624], [5.366, 5.545, 13.74], [7.629, 8.078, 16.233], [2.164, 8.019, 16.234], [9.575, 5.789, 15.189], [4.698, 10.258, 14.836], [3.934, 2.481, 20.302], [5.778, 6.069, 19.736], [2.184, 9.249, 13.45], [10.344, 7.387, 13.099], [1.909, 2.316, 15.513], [1.056, 3.548, 13.737], [4.414, 8.147, 18.797], [9.614, 3.047, 12.646], [4.846, 3.593, 12.244], [1.409, 4.147, 16.584], [4.694, 5.448, 15.923], [4.758, 9.882, 12.265], [2.866, 5.264, 12.323], [6.464, 0.4, 11.315]]}, "notes_on_the_results": {"known_limit": "Where our DFT code holds a lanthanide's 4f shell in the core, it uses pslibrary's PAW files with an added f projector. That projector was set by agreement with VASP, so a repeat in VASP isn't wholly independent. "}, "run_times": ["melt and quench of 2 cells with the learned potential PET-MAD, 64 runs (164 atoms): 2,838 to 6,521 s each on 4 vCPUs (AMD EPYC, Intel Xeon).", "r²SCAN relaxation in our DFT code, 127 runs (164 atoms): 148 to 838 s each on 16 vCPUs (AMD EPYC, Intel Xeon).", "HSE06 single point in our DFT code, 4 runs (164 atoms): 502 to 893 s each on 16 vCPUs (AMD EPYC, Intel Xeon)."]}